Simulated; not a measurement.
{"formula": "HgGa4P4Se", "space_group": "R3m", "property": "surface energy and band edges", "of": {"face": "(1 1 -2 0)", "termination": "HgGa4P4Se, with HgGa4P4Se at 1.95 Å beneath it as cut"}, "method": {"name": "r²SCAN on a slab, with HSE06 for the band edges that are marked so", "program": "dft", "known_error": "In our tests on ten faces, ionisation energies were on average 0.4 eV off in HSE06 and 0.8 in r²SCAN, and up to 1.1 and 1.7 too low (MgO), and seven faces' affinities 0.3 and 0.4 eV off on average, and up to 0.9 and 1.2; the surface energy is untested."}, "notes": ["The band edges are the crystal's own, and leave out the face's states in the gap.", "The cut breaks 7.2 Ga–P (2.38 Å) and 1.8 Hg–Se (2.68 Å) bonds per nm², for the two new faces together.", "The slab is bare and stoichiometric. A learned potential (PET-OMat) chose its cut and starting positions, from which r²SCAN relaxed it, with its middle held. A reconstruction may have been missed.", "The remaining notes are on the crystal's structure and ground state.", "With spin–orbit coupling a gap in r²SCAN is usually too narrow, so it needn't be nearer the real one than the gap without."], "caution": "The crystal's structure or ground state is in some doubt; see the notes after the results.", "structure": {"cell": {"a": 3.904, "c": 49.27}, "sites": [["Hg", "3a", 0, 0, 0], ["Ga", "3a", 0, 0, 0.1919], ["Ga", "3a", 0, 0, 0.398], ["Ga", "3a", 0, 0, 0.5885], ["Ga", "3a", 0, 0, 0.795], ["P", "3a", 0, 0, 0.0494], ["P", "3a", 0, 0, 0.2399], ["P", "3a", 0, 0, 0.4461], ["P", "3a", 0, 0, 0.843], ["Se", "3a", 0, 0, 0.6374]], "relaxed_in": "r²SCAN", "starting_structure": "a calculated one, made by putting other elements into a structure from the Materials Project or the Crystallography Open Database and relaxing it with the learned potential PET-OMat", "slab": {"atoms": 90, "thickness_A": 17.6, "surface_cell": {"a": 6.76, "b": 16.58, "gamma": 82.2}}}, "values": {"surface_energy_J_per_m2": 0.66, "ionisation_energy_eV": 5.16, "electron_affinity_eV": 3.96, "ionisation_energy_hse06_eV": 5.41, "electron_affinity_hse06_eV": 3.77, "gap_at_face_eV": 1.09, "empty_surface_states_below_conduction_bottom_eV": 0.11, "tensile_surface_stress_averaged_over_directions_N_per_m": 0.9, "outer_atoms_move_out_from_slab_middle_A": {"Ga": {"least": -0.53, "greatest": -0.41}, "Se": 0.63, "P": 0.13, "Hg": -0.02}}, "ground_state": {"method": "r²SCAN", "program": "dft", "energy_above_hull_meV_per_atom": 29, "magnetic_order": "none"}, "notes_on_the_results": {"notes": ["The values leave out spin–orbit coupling, which takes the crystal's gap from 1.20 to 1.09 eV, and can move both band edges.", "The remaining notes are on the crystal's structure and ground state.", "Without spin–orbit coupling, a narrow gap in r²SCAN of a compound of Sb, Te, Hg or Tl can be too wide as well as too narrow."]}, "run_times": {"this_property": ["The learned potential PET-OMat, first guess at the structure, which DFT may not use (10 atoms): 12 s on 4 vCPUs (AMD EPYC).", "The learned potential PET-OMat, screening and relaxations of candidate slabs, 4 runs (at most 128 atoms): from 25 s (1 face) to 6.0 min (15 faces) on 16 vCPUs (AMD EPYC), summing to 11 min.", "r²SCAN relaxation in a fixed cell, 5 runs (cell with vacuum): from 36 s (20 atoms, 15 k-points, 10 steps) to 3.5 min (40 atoms, 60 k-points, 7 steps) on 16 vCPUs (AMD EPYC), summing to 6.8 min.", "r²SCAN single point, 17 runs: from 34 s (40 atoms, 18 k-points, cell with vacuum) to 11 min (120 atoms, 28 k-points, cell with vacuum) on 16 vCPUs (AMD EPYC), summing to 58 min.", "r²SCAN single point, 6 runs: from 20 s (10 atoms, 78 k-points) to 46 s (20 atoms, 48 k-points) on 4 vCPUs (AMD EPYC), summing to 3.5 min.", "r²SCAN single point with band energies (90 atoms, 6 k-points, bands at 17 k-points, cell with vacuum): 3.8 min on 16 vCPUs (AMD EPYC).", "r²SCAN single point with band energies, 2 runs (10 atoms, bands at 1 k-point): 9 s (49 k-points) and 11 s (100 k-points) on 4 vCPUs (AMD EPYC).", "HSE06 single point with band energies (10 atoms, 100 k-points, bands at 2 k-points): 48 s on 16 vCPUs (AMD EPYC).", "HSE06 single point, 2 runs (cell with vacuum): 6.7 min (20 atoms, 18 k-points) and 25 min (60 atoms, 2 k-points) on 16 vCPUs (AMD EPYC).", "Together these used 30 vCPU-hours.", "These runs were for 6 cuts of its faces together."]}}